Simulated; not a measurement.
{"formula": "Cs6SI2Cl2", "space_group": "C2/m", "property": "relaxed structure and formation energy", "method": {"name": "r²SCAN+rVV10", "program": "dft"}, "notes": ["A learned potential took the relaxation's first steps, and DFT finished it. No distortion of lower symmetry was looked for, except any that an order of spins or orbitals brings, so the crystal may be unstable against one.", "The values with spin–orbit coupling rest on a further run, with no atom moved. All the others leave it out.", "The hull is built from a list of measured and predicted phases of these elements, in the same method. Most of those were relaxed by a learned potential and then loosely by DFT, which in a few left the potential's cell as it was.", "A label such as Cs1 counts that element's sites, in the structure's order.", "The formation energy is relative to bcc Cs, orthorhombic S₈, solid I₂ and Cl₂ molecules.", "Our list of phases has no other structure of this formula, so none was compared.", "The gap in r²SCAN+rVV10 is typically 20 to 30% too narrow, by our tests."], "structure": {"cell": {"a": 8.75, "b": 15.025, "c": 9.286, "beta": 108.08}, "sites": [["Cs", "4i", 0.2418, 0, 0.7871], ["Cs", "8j", 0.2247, 0.1667, 0.2045], ["S", "2a", 0, 0, 0], ["I", "4h", 0, 0.1733, 0.5], ["Cl", "4g", 0, 0.3384, 0]], "relaxed_in": "r²SCAN+rVV10", "before_relaxation": {"source": "a calculated one from the Alexandria database", "space_group": "C2/m", "cell": {"a": 9.009, "b": 15.354, "c": 9.482, "beta": 108.68}, "sites": [["Cs", "4i", 0.2353, 0, 0.7924], ["Cs", "8j", 0.2205, 0.1666, 0.2045], ["S", "2a", 0, 0, 0], ["I", "4h", 0, 0.1732, 0.5], ["Cl", "4g", 0, 0.3378, 0]]}}, "values": {"formation_energy_eV_per_atom": -1.774, "energy_above_hull_meV_per_atom": 81, "cohesive_energy_eV_per_atom": 2.98, "band_gap_eV": 2.09, "gap_is_direct": true, "least_direct_gap_eV": 2.09, "density_g_per_cm3": 3.3, "volume_Å3_per_atom": 52.76, "magnetic_order": "none", "formation_energy_with_spin_orbit_eV_per_atom": -1.77, "band_gap_with_spin_orbit_eV": 2.08, "least_direct_gap_with_spin_orbit_eV": 2.08, "dimensions_of_bonding": 3, "is_polar": false, "nearest_neighbours_Å": {"Cs–S": 3.31, "Cs–Cl": 3.44, "Cs–I": 3.84}, "neighbours": {"Cs1": "1 S at 3.31 Å, 2 Cl at 3.48 Å and 2 I at 3.86 Å [CsSCl₂I₂ square pyramid]", "Cs2": "1 S at 3.38 Å, 2 Cl at 3.44 and 3.50 Å and 2 I at 3.84 and 3.87 Å [CsSCl₂I₂ square pyramid]", "S": "6 Cs (2 at 3.31 and 4 at 3.38 Å)", "I": "6 Cs (2 at 3.84, 2 at 3.86 and 2 at 3.87 Å)", "Cl": "6 Cs (2 at 3.44, 2 at 3.48 and 2 at 3.50 Å)"}, "lowest_mixture_of_other_formulas": [{"formula": "CsCl", "space_group": "Pm-3m", "share_of_atoms": 0.364, "formation_energy_eV_per_atom": -2.341, "structure_is_from": "the Materials Project"}, {"formula": "CsI", "space_group": "Pm-3m", "share_of_atoms": 0.364, "formation_energy_eV_per_atom": -1.802, "structure_is_from": "the Materials Project"}, {"formula": "Cs2S", "space_group": "Pnma", "share_of_atoms": 0.273, "formation_energy_eV_per_atom": -1.279, "structure_is_from": "the Materials Project"}], "energy_above_that_mixture_meV_per_atom": 81}, "notes_on_the_results": {"notes": ["No moments survive from a start with parallel spins.", "The band gap is direct, at Γ. The valence bands are as high at the zone-boundary point k = (0.5, 0.5, 0), to within 0.01 eV. Here k is in the reciprocal axes of the conventional cell."], "on_the_method": {"known_error": "On compounds with a large volume per atom in our tests, it missed measured formation enthalpies by 0.06 eV per atom and volumes by 1.7% on average. Its competing phases and elements may have used any of our builds. Put on one zero, their energies agreed within 0.13 meV per atom in nine of ten, but about one magnetic run in fifty ended in another state."}}, "run_times": {"relaxation_and_ground_state": ["The learned potential PET-MAD, first guess at the structure, which DFT may not use (11 atoms): 12 s on 4 vCPUs (AMD EPYC).", "r²SCAN+rVV10 single point (11 atoms, 3×3×3 k-mesh, spin-polarised): 17 s on 16 vCPUs (Intel Xeon).", "r²SCAN+rVV10 single point (11 atoms, 16 k-points): 18 s on 4 vCPUs (Intel Xeon).", "r²SCAN+rVV10 relaxation, 2 runs (11 atoms): 20 s (3×3×3 k-mesh, 7 steps) and 23 s (84 k-points, 2 steps) on 16 vCPUs (Intel Xeon).", "r²SCAN+rVV10 single point with band energies, 2 runs (11 atoms, 3×3×3 k-mesh): 18 s (bands at 52 k-points) and 20 s (bands at 59 k-points) on 16 vCPUs (Intel Xeon).", "r²SCAN+rVV10+SOC single point with band energies (11 atoms, 16 k-points, bands at 10 k-points): 24 s on 16 vCPUs (Intel Xeon).", "Together these used 35 vCPU-minutes."]}}